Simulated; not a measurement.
{"formula": "Au2CuAl", "space_group": "P4/mmm", "property": "Bader charges", "method": {"name": "r²SCAN, with Bader's analysis of the density", "program": "our DFT code", "known_error": "In our tests on over 100 crystals, our DFT code's and VASP's mean charges of an element differed by 0.01 e in the median, and by about 0.3 e at most, in perchlorates, where our DFT code's match a calculation with all the electrons."}, "notes": ["A Bader charge is not an oxidation state: in a salt it's usually smaller, and in an alloy it also counts how the atoms share the space.", "Our own script averages the atoms' charges, and gives any maximum of the density on a bond between two like atoms of a non-metal or metalloid to those atoms.", "Electrons between the atoms, as in an electride, count as an atom's unless the density has a maximum there.", "The values leave out spin–orbit coupling."], "values": {"mean_charges_e": {"Au": -1.1, "Cu": 0.33, "Al": 1.87}, "mean_basin_volumes_Å3": {"Au": 21.4, "Cu": 11.2, "Al": 6.8}}, "structure": {"cell": {"a": 4.274, "c": 3.327}, "sites": [["Au", "2e", 0, 0.5, 0.5], ["Cu", "1a", 0, 0, 0], ["Al", "1c", 0.5, 0.5, 0]], "relaxed_in": "r²SCAN", "starting_structure": "a calculated one from the Open Quantum Materials Database"}, "ground_state": {"method": "r²SCAN", "program": "our DFT code", "energy_above_hull_meV_per_atom": 23, "magnetic_order": "none"}, "notes_on_the_results": {"notes": ["The remaining notes are on the crystal's structure and ground state.", "The crystal lies 23 meV per atom above another structure of this formula, one from the Materials Project in space group Fm-3m."]}, "run_times": {"this_property": ["Our DFT code, r²SCAN single point with Bader charges (4 atoms, 3,328 k-points): 36 s on 4 vCPUs (Intel Xeon)."]}}